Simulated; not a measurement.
{"formula": "FeSb2", "space_group": "Pnnm", "property": "orbital make-up of the electronic states", "method": {"name": "r²SCAN, with Löwdin's projections of the states", "program": "our DFT code", "known_error": "In our tests on 61 crystals, our DFT code and VASP agreed within 0.05 eV on a centre and 1 point on a share nine times in ten, but another choice of orbitals often changes a share by 10 to 60% of itself, and typically moves a centre by 0.1 eV, or by 0.3 for an early metal's d and 0.7 for a metal's p."}, "notes": ["Our DFT code projects the states on free atoms' orbitals, made orthogonal by Löwdin's method, and our own script averages over energy, so counts and shares are approximate.", "A shell's centre is the mean energy of the middle 80% of its filled states, over all its element's atoms, and its marks are the means around their 10% and 90% points. Its count includes its share of the bonds, so a formally empty shell has one too.", "Energies are from the Fermi level, and states are counted down to −12 eV, or −17 for Sb 5s and Sb 5p. A shell may have gaps between its marks, so its centre is a mean and needn't be a level. Weight in a distant band can pull a mark far out, and the centre too.", "Densities of states are of both spins, and are converged to about 5%, except beside narrow peaks and in dips. Those at the Fermi level are averaged over about 0.1 eV, so beside a steep edge they take in its tail.", "The rest of the states lies in shells that aren't named, such as most elements' outer s, or in no orbital, as between the atoms. Most metals' empty p shells aren't projected on, so their neighbours' counts and shares take in part of that weight.", "These states are calculated without spin–orbit coupling, which would split Sb 5p.", "The remaining notes are on the crystal's structure and ground state.", "r²SCAN puts the magnetic metals Cr, Fe and Co too low in energy beside many of their compounds, so one that has been made can seem unstable, most of all where that element is among its competing phases.", "A non-collinear magnetic order, of which none was calculated, may be lower.", "r²SCAN can give a metal moments that are too large, or that the real one lacks, and can choose the wrong order."], "caution": "The crystal's structure or ground state is in some doubt; see the notes after the results.", "values": {"filled_shells": {"Fe 3d": {"electrons_per_atom": 6.9, "centre_eV": -2.07, "lower_mark_eV": -3.8, "upper_mark_eV": -0.5}, "Sb 5s": {"electrons_per_atom": 1.7, "centre_eV": -9.37, "lower_mark_eV": -11.6, "upper_mark_eV": -5.1}, "Sb 5p": {"electrons_per_atom": 3.4, "centre_eV": -3.15, "lower_mark_eV": -6.9, "upper_mark_eV": -1.0}}, "states_at_the_fermi_level_per_eV_per_atom": 0.2, "mean_states_per_eV_per_atom_in_ranges_from_the_fermi_level": {"−1.5 to 0 eV": 0.83, "−0.3 to 0 eV": 0.42, "0 to 0.3 eV": 0.22, "0 to 1.5 eV": 0.52}, "shares_at_the_fermi_level_percent": {"Fe 3d": 62, "Sb 5p": 30, "Sb 5s": 3, "the rest": 5}, "states_at_the_fermi_level_per_eV_per_atom_of_its_element": {"Fe 3d": 0.37, "Sb 5s": 0.009, "Sb 5p": 0.09}}, "structure": {"cell": {"a": 5.706, "b": 6.538, "c": 3.398}, "sites": [["Fe", "2a", 0, 0, 0], ["Sb", "4g", 0.1959, 0.3587, 0]], "relaxed_in": "r²SCAN", "starting_structure": "a measured one from the Crystallography Open Database"}, "ground_state": {"method": "r²SCAN", "program": "our DFT code", "energy_above_hull_meV_per_atom": 72, "magnetic_order": "antiferromagnetic"}, "notes_on_the_results": {"notes": ["Within 1.5 eV of the Fermi level the density of states, per eV and atom and averaged over about 0.1 eV, is highest (1.33) at the lower end of that range. Within 1.5 eV of the Fermi level it is lowest (0.17) at +0.05 eV.", "The remaining notes are on the crystal's structure and ground state.", "Its cell's c ends 6% longer than in the measured structure from which it began, which is beyond the usual error.", "In its magnetic order, a distortion strains the crystal by up to 0.2% and shifts atoms by up to 0.07 Å, which is averaged out in the structure that is given."]}, "run_times": {"this_property": ["Our DFT code, r²SCAN single point with density of states (24 atoms, 96 k-points, 704-point k-mesh for the density of states, spin-polarised): 3.7 min on 16 vCPUs (AMD EPYC)."]}}